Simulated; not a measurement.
{"formula": "InAlBi2", "space_group": "I-42d", "property": "phonon-limited electrical resistivity", "method": {"name": "An attempt at harmonic phonons and their coupling to the electrons by linear response in r²SCAN, without spin–orbit coupling", "program": "dft", "known_error": "In our tests, several metals that have been made had an imaginary phonon in PBEsol, and of the 48 that didn't, three had one in r²SCAN."}, "notes": ["The second relaxation and the linear response have no dispersion forces."], "caution": "The crystal's structure or ground state is in some doubt; see the notes after the results.", "values": {"resistivity_300K_microohm_cm": null}, "structure": {"cell": {"a": 6.528, "c": 13.021}, "sites": [["In", "4a", 0, 0, 0], ["Al", "4b", 0, 0, 0.5], ["Bi", "8d", 0.2706, 0.25, 0.125]], "relaxed_in": "r²SCAN+rVV10", "starting_structure": "a calculated one from the Alexandria database"}, "ground_state": {"method": "r²SCAN+rVV10", "program": "dft", "energy_above_hull_meV_per_atom": 13, "magnetic_order": "none"}, "notes_on_the_results": {"notes": ["No value is given. Its phonons are real at the calculated wavevectors but come out imaginary between them, as they do in a crystal that is nearly unstable, or on a mesh that is too coarse. One such is 1.2i meV, at q = (0.17, 0, 0) in the reciprocal axes of the cell that is given, which may be a real instability or the interpolation's fault. There were 2 runs, in which the phonons' mesh, the k-points and the Fermi surface's mesh stood for supercells of the following widths. At 13, 39 and 105 Å, some phonons came out imaginary between the calculated wavevectors. At 19, 37 and 111 Å, the run couldn't be completed. For the linear response, the crystal was first relaxed again in r²SCAN, where its volume is 1.6% larger. Spin–orbit coupling is left out, which may matter with Bi.", "The remaining notes are on the crystal's structure and ground state.", "The ground state's bands, in r²SCAN+rVV10, touch or overlap only slightly, and that functional can close a real gap."]}, "run_times": {"this_property": ["r²SCAN single point (8 atoms, 32 k-points): 6 s on 4 vCPUs (AMD EPYC).", "r²SCAN relaxation (8 atoms, 147 k-points, 5 steps): 24 s on 4 vCPUs (Intel Xeon).", "r²SCAN relaxation (8 atoms, 392 k-points, 2 steps): 11 s on 16 vCPUs (Intel Xeon).", "r²SCAN DFPT electron–phonon coupling with its ground state, Boltzmann resistivity and Eliashberg equations, stopped early after an imaginary phonon (8 atoms, 243 k-points, 9-point q-mesh): 55 min on 60 vCPUs (Intel Xeon).", "r²SCAN DFPT electron–phonon coupling with its ground state, Boltzmann resistivity and Eliashberg equations, stopped by an error (8 atoms, 128 k-points, 16-point q-mesh): 29 min on 60 vCPUs (AMD EPYC).", "Together these used 84 vCPU-hours."]}}